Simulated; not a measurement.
{"formula": "KAu3SeS", "space_group": "P3m1", "property": "Bader charges", "method": {"name": "r²SCAN+rVV10, with Bader's analysis of the density", "program": "our DFT code", "known_error": "In our tests on over 100 crystals, our DFT code's and VASP's mean charges of an element differed by 0.01 e in the median, and by about 0.3 e at most, in perchlorates, where our DFT code's match a calculation with all the electrons."}, "notes": ["A Bader charge is not an oxidation state: in a salt it's usually smaller, and in an alloy it also counts how the atoms share the space.", "Our own script averages the atoms' charges, and gives any maximum of the density on a bond between two like atoms of a non-metal or metalloid to those atoms.", "The values leave out spin–orbit coupling.", "The remaining notes are on the crystal's structure and ground state.", "The gap in r²SCAN+rVV10 is typically 20 to 30% too narrow, by our tests.", "With spin–orbit coupling a gap in r²SCAN+rVV10 is usually too narrow, so it needn't be nearer the real one than the gap without."], "values": {"mean_charges_e": {"K": 0.86, "Au": -0.01, "Se": -0.33, "S": -0.48}, "mean_basin_volumes_Å3": {"K": 22.8, "Au": 27.4, "Se": 27.4, "S": 24.6}}, "structure": {"cell": {"a": 5.944, "c": 5.127}, "sites": [["K", "1a", 0, 0, 0], ["Au", "3d", 0.5003, 0.4997, 0.4863], ["Se", "1b", "1/3", "2/3", 0.8313], ["S", "1c", "2/3", "1/3", 0.1722]], "relaxed_in": "r²SCAN+rVV10", "starting_structure": "a calculated one from the Open Quantum Materials Database"}, "ground_state": {"method": "r²SCAN+rVV10", "program": "our DFT code", "energy_above_hull_meV_per_atom": 42, "magnetic_order": "none"}, "run_times": {"this_property": ["Our DFT code, r²SCAN+rVV10 single point with Bader charges (6 atoms, 384 k-points): 31 s on 4 vCPUs (Intel Xeon)."]}}